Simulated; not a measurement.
{"series": "decomposition of an adsorbed fragment, as the reaction changes (crystal: Si; face: (001)-2×1; cover of the other sites: none; site: the two atoms of one dimer; other atom's group: H; a guest atom: with one C atom in the nearest like top site that isn't bonded to the site)", "what_changes": "the reaction", "about": "These values are gathered from the members' own records, and the series may have further members that aren't given here. A pair of members is compared in the methods that have both. The methods disagree on it if two put it in opposite orders, each by more than any stated margin, and it's otherwise too close to tell if one is within that margin. Signs are counted likewise. A percentage is null where the mean size is within the margin. Agreement between methods doesn't show that they're right.", "quantities": [{"quantity": "the barrier from the lowest earlier minimum on the surface to the saddle, in eV", "methods_and_checks": ["Plane-wave PAW DFT on slabs in the DFT code, with no zero-point terms. A learned potential proposed the structures, r²SCAN+rVV10 converged them, and any other method is a single point on those. This sort of step missed our check against measurements. Against a barrier that we estimated from the measured lifetime of SiH₃ on Si(001) and an assumed prefactor, with zero-point terms added and the lowest of our mechanisms, r²SCAN+rVV10 was 0.34 eV too low (36% of its size). On the same structures the error was 0.34 eV (37%) in HSE06-D3(BJ), 0.53 eV (56%) in rev-vdW-DF2, 0.40 eV (43%) in RPBE. RPBE has no dispersion term, so can put a state that dispersion binds, as it does a large adsorbed molecule, far too high. The methods' agreement is therefore also counted without it."], "members": [{"member": "BH₂* → BH* + H*, at the two atoms of one dimer (Si–BH₂ and Si–H)", "note": "Its own record says why its value may be off, so it's left out here."}, {"member": "GeH₃* → GeH₂* + H*, at the two atoms of one dimer (Si–GeH₃ and Si–H)", "note": "Its own record lists a doubt. In one of its states a bare dimer is flat, and the methods disagree on what that costs.", "r²SCAN+rVV10": 0.71, "HSE06-D3(BJ)": 0.86, "rev-vdW-DF2": 0.86, "RPBE": 0.97}, {"member": "PH₂* → PH* + H*, at the two atoms of one dimer (Si–PH₂ and Si–H)", "note": "Its own record lists a doubt. In one of its states a bare dimer is flat, and the methods disagree on what that costs.", "r²SCAN+rVV10": 0.9, "HSE06-D3(BJ)": 1.07, "rev-vdW-DF2": 1.01, "RPBE": 1.07}, {"member": "SiH₃* → SiH₂* + H*, at the two atoms of one dimer (Si–SiH₃ and Si–H)", "note": "Its own record lists a doubt. In one of its states a bare dimer is flat, and the methods disagree on what that costs.", "r²SCAN+rVV10": 0.9, "HSE06-D3(BJ)": 1.02, "rev-vdW-DF2": 1.04, "RPBE": 1.15}], "agreement": {"margin": 0.03, "all methods but RPBE": {"on_each_member's_sign": {"agree": 3, "disagree": 0}, "on_each_pair's_order": {"agree": 2, "disagree": 0, "too_close_to_tell": 1}}, "all methods": {"on_each_member's_sign": {"agree": 3, "disagree": 0}, "on_each_pair's_order": {"agree": 2, "disagree": 1}}, "HSE06-D3(BJ) against r²SCAN+rVV10": {"on_each_member's_sign": {"agree": 3, "disagree": 0}, "on_each_pair's_order": {"agree": 2, "disagree": 0, "too_close_to_tell": 1}, "mean_difference": 0.147, "mean_absolute_difference_as_percent_of_the_mean_size": 17.5, "mean_absolute_difference_in_changes_between_members_as_percent_of_their_mean_size": 26.3}, "rev-vdW-DF2 against r²SCAN+rVV10": {"on_each_member's_sign": {"agree": 3, "disagree": 0}, "on_each_pair's_order": {"agree": 2, "disagree": 0, "too_close_to_tell": 1}, "mean_difference": 0.133, "mean_absolute_difference_as_percent_of_the_mean_size": 15.9, "mean_absolute_difference_in_changes_between_members_as_percent_of_their_mean_size": 21.1}, "RPBE against r²SCAN+rVV10": {"on_each_member's_sign": {"agree": 3, "disagree": 0}, "on_each_pair's_order": {"agree": 2, "disagree": 0, "too_close_to_tell": 1}, "mean_difference": 0.227, "mean_absolute_difference_as_percent_of_the_mean_size": 27.1, "mean_absolute_difference_in_changes_between_members_as_percent_of_their_mean_size": 47.4}}}, {"quantity": "the largest rise on the whole way from the reactants to the products, any desorption included, in eV", "methods_and_checks": ["Plane-wave PAW DFT on slabs in the DFT code, with no zero-point terms. A learned potential proposed the structures, r²SCAN+rVV10 converged them, and any other method is a single point on those. This sort of step missed our check against measurements. Against a barrier that we estimated from the measured lifetime of SiH₃ on Si(001) and an assumed prefactor, with zero-point terms added and the lowest of our mechanisms, r²SCAN+rVV10 was 0.34 eV too low (36% of its size). On the same structures the error was 0.34 eV (37%) in HSE06-D3(BJ), 0.53 eV (56%) in rev-vdW-DF2, 0.40 eV (43%) in RPBE. RPBE has no dispersion term, so can put a state that dispersion binds, as it does a large adsorbed molecule, far too high. The methods' agreement is therefore also counted without it."], "members": [{"member": "BH₂* → BH* + H*, at the two atoms of one dimer (Si–BH₂ and Si–H)", "note": "Its own record says why its value may be off, so it's left out here."}, {"member": "GeH₃* → GeH₂* + H*, at the two atoms of one dimer (Si–GeH₃ and Si–H)", "note": "Its own record lists a doubt. In one of its states a bare dimer is flat, and the methods disagree on what that costs.", "r²SCAN+rVV10": 0.71, "HSE06-D3(BJ)": 0.86, "rev-vdW-DF2": 0.86, "RPBE": 0.97}, {"member": "PH₂* → PH* + H*, at the two atoms of one dimer (Si–PH₂ and Si–H)", "note": "Its own record lists a doubt. In one of its states a bare dimer is flat, and the methods disagree on what that costs.", "r²SCAN+rVV10": 0.9, "HSE06-D3(BJ)": 1.07, "rev-vdW-DF2": 1.01, "RPBE": 1.07}, {"member": "SiH₃* → SiH₂* + H*, at the two atoms of one dimer (Si–SiH₃ and Si–H)", "note": "Its own record lists a doubt. In one of its states a bare dimer is flat, and the methods disagree on what that costs.", "r²SCAN+rVV10": 0.9, "HSE06-D3(BJ)": 1.02, "rev-vdW-DF2": 1.04, "RPBE": 1.15}], "agreement": {"margin": 0.03, "all methods but RPBE": {"on_each_member's_sign": {"agree": 3, "disagree": 0}, "on_each_pair's_order": {"agree": 2, "disagree": 0, "too_close_to_tell": 1}}, "all methods": {"on_each_member's_sign": {"agree": 3, "disagree": 0}, "on_each_pair's_order": {"agree": 2, "disagree": 1}}, "HSE06-D3(BJ) against r²SCAN+rVV10": {"on_each_member's_sign": {"agree": 3, "disagree": 0}, "on_each_pair's_order": {"agree": 2, "disagree": 0, "too_close_to_tell": 1}, "mean_difference": 0.147, "mean_absolute_difference_as_percent_of_the_mean_size": 17.5, "mean_absolute_difference_in_changes_between_members_as_percent_of_their_mean_size": 26.3}, "rev-vdW-DF2 against r²SCAN+rVV10": {"on_each_member's_sign": {"agree": 3, "disagree": 0}, "on_each_pair's_order": {"agree": 2, "disagree": 0, "too_close_to_tell": 1}, "mean_difference": 0.133, "mean_absolute_difference_as_percent_of_the_mean_size": 15.9, "mean_absolute_difference_in_changes_between_members_as_percent_of_their_mean_size": 21.1}, "RPBE against r²SCAN+rVV10": {"on_each_member's_sign": {"agree": 3, "disagree": 0}, "on_each_pair's_order": {"agree": 2, "disagree": 0, "too_close_to_tell": 1}, "mean_difference": 0.227, "mean_absolute_difference_as_percent_of_the_mean_size": 27.1, "mean_absolute_difference_in_changes_between_members_as_percent_of_their_mean_size": 47.4}}}, {"quantity": "the reaction energy, in eV", "methods_and_checks": ["Plane-wave PAW DFT on slabs in the DFT code, with no zero-point terms. A learned potential proposed the structures, r²SCAN+rVV10 converged them, and any other method is a single point on those. This sort of step missed our check against measurements. Against a barrier that we estimated from the measured lifetime of SiH₃ on Si(001) and an assumed prefactor, with zero-point terms added and the lowest of our mechanisms, r²SCAN+rVV10 was 0.34 eV too low (36% of its size). On the same structures the error was 0.34 eV (37%) in HSE06-D3(BJ), 0.53 eV (56%) in rev-vdW-DF2, 0.40 eV (43%) in RPBE. RPBE has no dispersion term, so can put a state that dispersion binds, as it does a large adsorbed molecule, far too high. The methods' agreement is therefore also counted without it."], "members": [{"member": "BH₂* → BH* + H*, at the two atoms of one dimer (Si–BH₂ and Si–H)", "note": "Its own record lists a doubt.", "r²SCAN+rVV10": -0.85, "HSE06-D3(BJ)": -0.67, "rev-vdW-DF2": -0.66, "RPBE": -0.65}, {"member": "GeH₃* → GeH₂* + H*, at the two atoms of one dimer (Si–GeH₃ and Si–H)", "note": "Its own record lists a doubt. In one of its states a bare dimer is flat, and the methods disagree on what that costs.", "r²SCAN+rVV10": -0.98, "HSE06-D3(BJ)": -0.91, "rev-vdW-DF2": -0.88, "RPBE": -0.77}, {"member": "PH₂* → PH* + H*, at the two atoms of one dimer (Si–PH₂ and Si–H)", "note": "Its own record lists a doubt. In one of its states a bare dimer is flat, and the methods disagree on what that costs.", "r²SCAN+rVV10": -0.52, "HSE06-D3(BJ)": -0.41, "rev-vdW-DF2": -0.44, "RPBE": -0.35}, {"member": "SiH₃* → SiH₂* + H*, at the two atoms of one dimer (Si–SiH₃ and Si–H)", "note": "Its own record lists a doubt. In one of its states a bare dimer is flat, and the methods disagree on what that costs.", "r²SCAN+rVV10": -0.84, "HSE06-D3(BJ)": -0.76, "rev-vdW-DF2": -0.7, "RPBE": -0.61}], "agreement": {"margin": 0.03, "all methods but RPBE": {"on_each_member's_sign": {"agree": 4, "disagree": 0}, "on_each_pair's_order": {"agree": 5, "disagree": 0, "too_close_to_tell": 1}}, "all methods": {"on_each_member's_sign": {"agree": 4, "disagree": 0}, "on_each_pair's_order": {"agree": 5, "disagree": 1}}, "HSE06-D3(BJ) against r²SCAN+rVV10": {"on_each_member's_sign": {"agree": 4, "disagree": 0}, "on_each_pair's_order": {"agree": 5, "disagree": 0, "too_close_to_tell": 1}, "mean_difference": 0.11, "mean_absolute_difference_as_percent_of_the_mean_size": 13.8, "mean_absolute_difference_in_changes_between_members_as_percent_of_their_mean_size": 25.9}, "rev-vdW-DF2 against r²SCAN+rVV10": {"on_each_member's_sign": {"agree": 4, "disagree": 0}, "on_each_pair's_order": {"agree": 5, "disagree": 0, "too_close_to_tell": 1}, "mean_difference": 0.128, "mean_absolute_difference_as_percent_of_the_mean_size": 16.0, "mean_absolute_difference_in_changes_between_members_as_percent_of_their_mean_size": 26.6}, "RPBE against r²SCAN+rVV10": {"on_each_member's_sign": {"agree": 4, "disagree": 0}, "on_each_pair's_order": {"agree": 5, "disagree": 0, "too_close_to_tell": 1}, "mean_difference": 0.202, "mean_absolute_difference_as_percent_of_the_mean_size": 25.4, "mean_absolute_difference_in_changes_between_members_as_percent_of_their_mean_size": 13.7}}}]}